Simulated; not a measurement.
{"formula": "CaIn2SnTe4", "space_group": "P2/m", "property": "lattice thermal conductivity", "of": {"temperature_K": 600}, "method": {"name": "the phonons' Boltzmann equation with three-phonon, four-phonon and isotope scattering but none by electrons, and wave-like tunnelling between branches, on forces from r²SCAN+rVV10", "program": "The DFT code, phono3py 4.13 and FourPhonon 1.3, with our own scripts for the force constants", "known_error": "In our tests near 300 K, some in PBEsol, crystals that were too anharmonic for this method or had imaginary modes came out at 0.3 to 4 times the measured value."}, "notes": ["The crystal is taken as perfectly ordered, and any mixing of its elements on one kind of site, as in a solid solution, would usually lower the conductivity, and greatly if their masses differ widely.", "An element's sites are numbered in the order in which the structure lists them.", "The supercells' electrons are smeared by 0.2 eV, which weakens any anomaly that comes from the Fermi surface.", "Wavevectors q are in the reciprocal axes of the conventional cell.", "The values leave out spin–orbit coupling."], "caution": "Some of these results are doubtful; see the notes after them.", "structure": {"cell": {"a": 7.673, "b": 4.404, "c": 7.761, "beta": 109}, "sites": [["Ca", "1a", 0, 0, 0], ["In", "1f", 0, 0.5, 0.5], ["In", "1g", 0.5, 0, 0.5], ["Sn", "1e", 0.5, 0.5, 0], ["Te", "2m", 0.2475, 0, 0.7469], ["Te", "2n", 0.2491, 0.5, 0.252]], "relaxed_in": "r²SCAN+rVV10", "starting_structure": "a calculated one from the Alexandria database"}, "values": {"conductivity_W_per_m_K": null}, "ground_state": {"method": "r²SCAN+rVV10", "program": "dft", "energy_above_hull_meV_per_atom": 96, "magnetic_order": "none"}, "notes_on_the_results": {"notes": ["The conductivity isn't settled, since in displacements as large as thermal motion's at 600 K the cubic forces are 40.0% of the harmonic ones, and we trust force constants of the lattice at rest only up to 30%. The fitted force constants give no imaginary phonon.", "Its phonons' widths are on average 11.8% of their frequencies, where we trust this perturbation theory only up to 8%. Without four-phonon scattering, whose calculated rates are unsure once they are so high, the mean width would be 4.7%. The solution itself came to 0.75 W/(m K), as a mean over directions. That and the figures below may be far off, and count as no values. In our tests, crystals that were too anharmonic mostly came out at 0.4 to 0.9 times their measured conductivities, but CuI at 4 times. The force constants were fitted to the forces in 178 randomly displaced supercells, without the long-range forces of Born charges, which need a gap.", "By direction, the solution came to 0.75 W/(m K) along a, 0.73 along b and 0.79 along c.", "In r²SCAN+rVV10 the crystal has no gap, or one of under 0.1 eV. Heat that electrons carry, which is most of a good metal's, is left out, and so is their scattering of phonons. In our test, InAs, InSb and black phosphorus, whose calculated gaps are under 0.1 eV, came within 13% of their measured conductivities. Cu, TiC and θ-TaN came within 15% of the lattice's part in published calculations that have that scattering, but W was 4 times as high. Al was about 2 to 3.5 times as high as published even without it. TiN, HfN, TaC and NbC, which were checked for their high values, were 4 to 9 times as high as published lattice parts.", "The heat capacity is 1.33 MJ/(m³ K). In displacements as large as classical thermal motion's, the cubic forces are 40% of the harmonic ones. The strongest bonds set that figure, which says little of a loosely held atom. Over all the modes, most of which carry little heat, the phonons' widths are on average 11.8% of their frequencies, and would be 4.7% without four-phonon scattering. Four-phonon collisions make 28% of the scattering of those that carry the heat.", "Half of the heat is carried by phonons below 40 cm⁻¹, and nine tenths below 70, in a spectrum that reaches 188 and whose widest gap runs from 130 to 165. Half is carried by free paths of over 3.0 nm, in modes that hold 4.8% of the heat capacity. Half is carried by phonons that are faster than 1.5 km/s, and half by those that live longer than 1.8 ps. These medians follow whichever modes still carry the heat, so more scattering can raise them.", "By frequency, in steps of 10 cm⁻¹ from zero, the shares of the heat are 3, 13, 15, 19, 22, 12, 6, 3 and 2%, with 4% above 90. By branch, counted from the lowest at each wavevector, the first 6 carry 27, 21, 15, 7, 7 and 6%, and the other 18 together 17%.", "These are the 8 modes with the largest shares of the heat on this mesh of 1,377 wavevectors, each with its number of equivalent wavevectors, its frequency, speed and lifetime, and their joint share: branch 3 at q = (1/9, 0, 0), ×2, 16 cm⁻¹, 3.1 km/s, 12 ps, 1.1%; branch 1 at q = (0, 1/17, 1/9), ×4, 10 cm⁻¹, 1.4 km/s, 33 ps, 1.1%; branch 3 at q = (0, 0, 1/9), ×2, 17 cm⁻¹, 3.2 km/s, 11 ps, 1.0%; branch 1 at q = (0, 1/17, 0), ×2, 6 cm⁻¹, 1.4 km/s, 63 ps, 1.0%; branch 1 at q = (1/9, 1/17, 0), ×4, 9 cm⁻¹, 1.3 km/s, 33 ps, 0.9%; branch 1 at q = (1/9, 0, −1/9), ×2, 8 cm⁻¹, 1.3 km/s, 47 ps, 0.8%; branch 2 at q = (1/9, 0, −1/9), ×2, 8 cm⁻¹, 1.4 km/s, 37 ps, 0.7%; branch 3 at q = (0, 1/17, 0), ×2, 14 cm⁻¹, 3.2 km/s, 7.8 ps, 0.7%. The modes nearest Γ also stand for the longer waves that the mesh misses, so their shares, and those of the lowest frequencies, depend on the mesh. The four-phonon rates are sampled at random, so the lifetime and share of a mode that is scattered mostly that way can be far off.", "It would be 40% higher without four-phonon scattering, the same with one isotope of each element, and 1% higher by relaxation times. Tunnelling between modes gives 37% of it, or 0.28 W/(m K), which is left out of the shares of the heat above. Our own correction for the longest sound waves, which phono3py's mesh samples poorly, gives 3% of the conductivity. In grains of 100 nm, whose walls scatter every phonon, it is 0.72 W/(m K), or 96% as much. That includes 0.28 W/(m K) of tunnelling, which was calculated again with the walls' scattering added to the modes' widths. Of the heat in those grains, tunnelling aside, half is carried below 41 cm⁻¹ and nine tenths below 72, and the lowest three branches carry 61%. With tunnelling, the conductivity within such a grain is 0.72 W/(m K) along a, 0.70 along b and 0.75 along c. Tunnelling isn't calculated again for the mean values without four-phonon scattering and with one isotope of each element, but is held at 0.28 W/(m K).", "By the fitted force constants, the lowest optical mode at Γ is 35 cm⁻¹, moving the atoms mostly along b, with 42% of its kinetic energy on Te (26% on Te2 and 16% on Te1), 40% on In (23% on In2 and 17% on In1) and 13% on Sn; and the lowest mode of the waves that double the cell, at q = (1/2, 0, 1/2), is 27 cm⁻¹, moving the atoms mostly along b, with 50% of its kinetic energy on Te (50% on Te1), 28% on In (28% on In1) and 22% on Sn. Under 40 cm⁻¹ the fit can be off by tens of cm⁻¹, and can hide a weak instability. A mode can be low because its atoms are heavy, so these shares needn't show which atom is held most loosely.", "At 600 K its phonons are strongly damped. Heat then also shifts their frequencies, which is left out, and can change the value by a third or more.", "A separate calculation of its harmonic spectrum, by frozen waves, found no imaginary mode at its own wavevectors."]}, "run_times": {"this_property": ["Drawing of randomly displaced supercells: 1 s on 4 vCPUs (Intel Xeon).", "r²SCAN+rVV10 single point, 182 runs: from 10 s (24 atoms, 3×3×3 k-mesh) to 45 s (40 atoms, 32 k-points) on 16 vCPUs, summing to 72 min.", "phono3py and FourPhonon, phonon Boltzmann transport with three-phonon scattering and randomly sampled four-phonon processes, after a fit of force constants to given forces (8 atoms, 1,377 three-phonon q-points): 5.9 min on 16 vCPUs (Intel Xeon).", "Together these used 21 vCPU-hours."]}}